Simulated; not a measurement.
{"fragment": "NCH2CHN", "formula": "C2H3N2", "face": "NiAl(110)", "about": "Part of a network of reactions for the thermal atomic layer deposition of NiAl on itself. The slab was cut from the crystal at rev-vdW-DF2's lattice (a = 2.881 Å), and is 6.2 Å thick, with its lowest 50% of atoms held and Al and Ni outermost. In rev-vdW-DF2 it had the lowest surface energy of 8 endings of 5 low-index faces that aren't polar, each in its smallest cell, at chemical potentials midway between those of the film's equilibria with its two neighbouring solids. In rev-vdW-DF2's tests of this slab with Cl, CO and an adatom, a finer k-mesh than the energies' moved an energy of adsorption by up to 0.02 eV (1.2%), a wider cell (where the site was the same) by 0.01 eV (1.1%), and more held layers by 0.04 eV (2.9%), where the percentages are of those energies' mean size.", "method": "Plane-wave PAW DFT. rev-vdW-DF2 made the structures and vibrations, from starts that learned potentials proposed, and r²SCAN+rVV10, optB88-vdW and RPBE are single points on those structures. optB88-vdW is close kin to rev-vdW-DF2, so their agreement shows little, and RPBE has no dispersion, so it binds large fragments too weakly. A star marks what is adsorbed. Each fragment is alone in its cell on a clean face, where a film that grows is crowded and rough. Energies are electronic, with no zero-point energy unless they say so. The slab is Al32Ni32, with its lowest 32 atoms held, in a cell of 0.94 nm² by 22.5 Å, with a dipole correction. Its k-mesh is 2×2 shifted for structures and 3×3 for energies, which are extrapolated from a Gaussian smearing of 0.2 eV. Each energy had a search for lower electronic states. rev-vdW-DF2's also tested for a magnet, and the other methods have spin only where it found one. Free molecules and solids were relaxed in rev-vdW-DF2 too, in cells and meshes of their own, and each method has one cutoff for them and the slab. Atoms count as bonded within 1.22 times the sum of their covalent radii plus 0.1 Å, and hollows of different stacking aren't told apart. Wavenumbers are with the slab held still, so by the reduced mass the stretch of a bond to one of its atoms is too low, by up to about half where that atom is much the lighter.", "search": "The learned potential PET-MAD relaxed 112 starts, which were made by docking it at random sites. It then tried 64 changes to the lowest. Another learned potential relaxed 144 more starts. DFT relaxed 5 of the proposed structures.", "known_errors": ["Against 9 binding energies of H, O and small molecules on Ru, Rh and Ir, derived from measurements, the mean absolute error was 0.33 eV (29% of the mean size) in rev-vdW-DF2, 0.49 (43%) in r²SCAN+rVV10, 0.33 (29%) in optB88-vdW and 0.29 (25%) in RPBE. In rev-vdW-DF2, all of them were too strong. RPBE's error is mostly that of NH₃ and two alkanes, which it binds too weakly or not at all. In rev-vdW-DF2, 7 differences between them of over 0.2 eV (0.61 on average) were 25% off, and 100% had the right sign. So rev-vdW-DF2 missed our pass mark (0.2 eV and 25%, with differences under 50% off and 85% right in sign). Trends between faces are barely tested. No measured case had a halogen, a precursor or a large ligand, or was on Mo or a compound.", "A random 75 early fragments were searched again, about three times as hard and from another seed. In rev-vdW-DF2 that found a state over 0.1 eV lower (3% of a mean formation energy) in 6 of them, by at most 0.8 eV. The larger ones among them had had about 50 to 65 starts on PET-MAD, where later ones have 112."], "first_starts_that_became_something_else_on_PET-MAD": {"cyclo[CH(N)CH2N]*": 12, "NCHCN* + 2 H*": 7, "NCH2CN* + H*": 4, "NCHCHN* + H*": 3, "others": 5}, "formation_energy_eV": {"reaction": "2 NH3(g) + 2 CH4(g) → NCH2CHN* + 5.5 H2(g)", "rev-vdW-DF2": 2.5, "r²SCAN+rVV10": 2.84, "optB88-vdW": 2.31, "RPBE": 4.12, "range": "1.81 eV, 62% of their mean size (0.53 eV without RPBE)", "signs": "agree"}, "in_rev-vdW-DF2": {"bonded": "N to 2 Al and 1 Ni (×2); C to 1 Ni", "bonds_to_the_slab_Å": {"N1–Al(s)": [1.91, 1.95], "N1–Ni(s)": [1.99], "C2–Ni(s)": [2.24], "N7–Al(s)": [1.91, 1.92], "N7–Ni(s)": [1.95]}, "own_bonds_Å": {"N1–C2": 1.34, "C2–H3": 1.1, "C2–C4": 1.53, "C4–H5": 1.1, "C4–H6": 1.11, "C4–N7": 1.47}, "bader_charge_e": -2.47, "bader_charges_e": {"N1": -1.69, "C2": 0.43, "H3": 0.05, "C4": 0.35, "H5": 0.02, "H6": 0.02, "N7": -1.65}, "work_function_eV": {"clean": 4.89, "with_it": 4.24}, "d_band_centre_of_the_bonded_atoms_when_clean_eV": -1.53, "largest_move_of_a_slab_atom_Å": 0.23, "wavenumbers_cm-1": "159 252 276 346 401 415 439 589 709 798 856 948 1037 1149 1223 1250 1370 1414 2833 2938 2994", "poses_and_their_eV_above_it_on_the_structures_mesh": [["N to 2 Al and 1 Ni (×2); C to 1 Ni", 0.0], ["N to 1 Al and 2 Ni; N to 2 Al and 1 Ni", 0.21], ["N to 1 Al and 2 Ni; C to 1 Ni; N to 2 Al and 1 Ni", 0.21], ["N to 1 Al and 2 Ni; C to 1 Ni; N to 2 Al and 1 Ni", 0.28], ["N to 2 Al and 1 Ni; C to 1 Ni; N to 1 Al and 2 Ni", 0.38]], "structure_Å": "N1 0.00 0.00 1.11; C2 -0.40 0.93 1.99; H3 -1.18 0.72 2.73; C4 0.61 2.05 2.29; H5 0.11 2.95 2.67; H6 1.27 1.67 3.10; N7 1.41 2.31 1.08; Al(s) 1.43 0.72 0.01; Al(s) -0.39 -1.57 0.09; Ni(s) -1.32 0.93 -0.06; Al(s) 2.90 3.14 0.22; Ni(s) 0.35 3.27 -0.24"}, "run_times": ["a search for a fragment's poses with the learned potential PET-MAD (71 atoms): 352 s on 16 vCPUs (AMD EPYC).", "relaxations with a learned potential, and not DFT (71 atoms): 13 s on one shared H100.", "rev-vdW-DF2 relaxation of a slab, 6 runs (64 to 71 atoms): 23 to 268 s each on 16 vCPUs (AMD EPYC, Intel Xeon).", "rev-vdW-DF2 single point on a slab, with a search for lower electronic states, 3 runs (64 to 71 atoms): 11 to 148 s each on 16 vCPUs (AMD EPYC).", "r²SCAN+rVV10 single point on a slab, with a search for lower electronic states, 2 runs (64 to 71 atoms): 71 to 279 s each on 16 vCPUs (AMD EPYC, Intel Xeon).", "optB88-vdW single point on a slab, with a search for lower electronic states, 2 runs (64 to 71 atoms): 18 to 42 s each on 16 vCPUs (AMD EPYC, Intel Xeon).", "RPBE single point on a slab, with a search for lower electronic states, 2 runs (64 to 71 atoms): 17 to 39 s each on 16 vCPUs (AMD EPYC, Intel Xeon).", "rev-vdW-DF2 force constants of an adsorbate by finite differences in the DFT code, 2 runs (71 atoms): 154 to 257 s each on 16 vCPUs (AMD EPYC)."]}